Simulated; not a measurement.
{"formula": "C4H8N2O4", "space_group": "Pbca", "property": "band gap", "method": {"name": "HSE06, without phonons or spin–orbit coupling, but for the values that name the coupling", "program": "dft", "known_error": "In our tests on crystals of molecules or rare-gas atoms, HSE06's gap was 2 to 4.6 eV narrower than our G₀W₀'s and 3.8 narrower than one measured band gap, though 0.3 above one edge of absorption."}, "values": {"band_gap_eV": 6.43, "gap_type": "direct", "valence_top_at": "Γ", "conduction_bottom_at": "Γ", "least_direct_gap_eV": 6.43, "band_gap_with_spin_orbit_eV": 6.43}, "structure": {"cell": {"a": 6.352, "b": 7.157, "c": 12.658}, "sites": [["C", "8c", 0.0457, 0.0187, 0.0548], ["C", "8c", 0.1247, 0.6684, 0.2941], ["H", "8c", 0.0275, 0.6063, 0.6041], ["H", "8c", 0.1288, 0.7271, 0.9432], ["H", "8c", 0.1708, 0.5569, 0.1126], ["H", "8c", 0.2198, 0.7111, 0.7701], ["O", "8c", 0.0688, 0.5465, 0.23], ["O", "8c", 0.2411, 0.5638, 0.0423], ["N", "8c", 0.0741, 0.6672, 0.396]], "relaxed_in": "r²SCAN+rVV10", "starting_structure": "a measured one from the Crystallography Open Database"}, "ground_state": {"method": "r²SCAN+rVV10", "program": "dft", "energy_above_hull_meV_per_atom": 172, "band_gap_eV": 5.16, "magnetic_order": "none"}, "notes_on_the_results": {"notes": ["Spin–orbit coupling doesn't change the gap in r²SCAN on this structure, and so is taken not to change HSE06's."]}, "run_times": {"this_property": ["HSE06 single point with band energies (72 atoms, 12 k-points, bands at 6 k-points): 39 s on 16 vCPUs (Intel Xeon).", "r²SCAN single point, 2 runs (72 atoms): 9 s (18 k-points) and 18 s (72 k-points) on 16 vCPUs (Intel Xeon).", "r²SCAN single point with band energies, 2 runs (72 atoms, 18 k-points): 4 s (bands at 4 k-points) and 26 s (bands at 48 k-points) on 16 vCPUs.", "r²SCAN+SOC single point with band energies (72 atoms, 18 k-points, with a search for the band edges over many further k-points): 18 s on 16 vCPUs (AMD EPYC).", "Together these used 30 vCPU-minutes.", "Of these, the runs added for a study of the band edges with spin–orbit coupling (methods run: r²SCAN, r²SCAN+SOC) used 20 vCPU-minutes.", "A calculation may also rest on runs that weren't added for it."]}}